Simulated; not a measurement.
{"formula": "Sc3PdAl2", "space_group": "P4/mmm", "property": "plasma frequency and Fermi velocity", "method": {"name": "r²SCAN", "program": "The DFT code and BoltzTraP2 26.3.1", "known_error": "In our tests on 28 metals, its plasma frequencies missed the measured ones by 13% in the median and were mostly too high, most of all in the magnets Fe and FeSn, at 1.7 and 2.6 times the measured."}, "notes": ["BoltzTraP2 interpolated the bands from 180 irreducible k-points. The sums over the Fermi surface are at 300 K, without spin–orbit coupling. The plasma frequency is Drude's, unscreened. All electrons are taken to have one mean free path λ, which isn't calculated. Correlations that make electrons heavier are left out."], "values": {"plasma_frequency_eV": 3.57, "rms_fermi_velocity_1e5_m_per_s": 4.77, "resistivity_times_mean_free_path_1e-16_ohm_m2": 19.2, "lowest_plasma_frequency_eV": 3.11, "highest_plasma_frequency_eV": 3.78, "resistivity_times_mean_free_path_along_best_axis_1e-16_ohm_m2": 16.8, "resistivity_times_mean_free_path_along_worst_axis_1e-16_ohm_m2": 26.5}, "structure": {"cell": {"a": 3.372, "c": 9.922}, "sites": [["Sc", "1a", 0, 0, 0], ["Sc", "2g", 0, 0, 0.3418], ["Pd", "1d", 0.5, 0.5, 0.5], ["Al", "2h", 0.5, 0.5, 0.1702]], "relaxed_in": "r²SCAN", "starting_structure": "a calculated one from the Alexandria database"}, "ground_state": {"method": "r²SCAN", "program": "dft", "energy_above_hull_meV_per_atom": 22, "magnetic_order": "none"}, "notes_on_the_results": {"notes": ["The plasma frequency is 3.78 eV in the ab plane and 3.11 along c, with a root mean square of 3.57. On their own k-mesh, these sums have 0.40 states per eV and atom at the Fermi level.", "The resistivity times λ is 16.8 × 10⁻¹⁶ Ω m² in the ab plane and 26.5 along c, with a harmonic mean of 19.2."]}, "run_times": {"this_property": ["r²SCAN single point with band energies, 2 runs (6 atoms, 384 k-points): 10 s (bands at 84 k-points) and 11 s (bands at 180 k-points) on 4 vCPUs (AMD EPYC).", "r²SCAN single point with band energies (6 atoms, 384 k-points, bands at 320 k-points): 6 s on 16 vCPUs (AMD EPYC).", "BoltzTraP2, band interpolation and Boltzmann transport, 2 runs (6 atoms, 5 bands): 5 s (84 irreducible k-points) and 6 s (180 irreducible k-points) on 4 vCPUs (AMD EPYC).", "Together these used 3.7 vCPU-minutes."]}}